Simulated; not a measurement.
{"formula": "WFe2Ni2", "space_group": "C2/m", "property": "optical response and colour of a metal", "method": {"name": "r²SCAN", "program": "dft", "known_error": "In our tests on 21 metals, its reflectance near 633 nm missed the measured one by 4 percentage points in the median, but by 19 to 28 in copper, TiN and AuAl₂, and in an earlier test by 38 in VN."}, "notes": ["The spectrum is that of independent particles, without local fields or spin–orbit coupling. The free electrons' damping isn't calculated, but taken as 0.1 eV. The transitions between bands are smeared by 0.1 eV, and their lifetimes, which would smooth peaks and dips, are left out.", "A reflectance is a flat surface's at normal incidence, and the colour is that of its mirror reflection in daylight. They and ε are means over polarisations. The film is free-standing and has that mean ε, and the sunlight is AM1.5G. The sphere is far smaller than the wavelength, and a value for a range is a mean over photon energy.", "These are the figures of the magnetic order that is given, and can change much with that order. The plasma energy and colour can be far off if the moments are false.", "The lowest plasmon is taken as the first energy at which ε₁ rises through zero with an ε₂ under 2, or under 5 if that zero is sharp. The strongest peak of energy loss can lie far higher. Over 8 eV ε₁ often grazes zero, so the plasmon can be many eV wide, and another zero could have counted. Its energy hasn't been tested against measurement.", "The remaining notes are on the crystal's structure and ground state.", "r²SCAN puts the magnetic metals Cr, Fe and Co too low in energy beside many of their compounds, so one that has been made can seem unstable, most of all where that element is among its competing phases.", "r²SCAN can give a metal moments that are too large, or that the real one lacks, and can choose the wrong order."], "values": {"unscreened_plasma_energy_of_free_electrons_eV": 3.19, "least_unscreened_plasma_energy_over_polarisations_eV": 2.72, "polarisation_of_plasmon_and_onset": "in the direction in which the crystal conducts best", "lowest_plasmon_eV": 14.95, "interband_onset_eV": null, "reflectance_percent": {"450 nm": 58, "550 nm": 57, "633 nm": 59, "650 nm": 59}, "permittivity_at_633_nm": {"ε1": 2.2, "ε2": 30}, "interband_ε2": {"0.5 eV": 62, "0.75 eV": 55, "1 eV": 52, "1.25 eV": 50, "1.5 eV": 39, "2 eV": 29, "3 eV": 26, "5 eV": 9.6}, "colour_CIELAB": {"L*": 80, "a*": 2, "b*": 0, "C*": 2}, "sunlight_absorbed_by_an_opaque_piece_percent": 38, "daylight_through_a_10_nm_film_percent": 15, "width_of_hyperbolic_range_eV": 0.0, "absorption_of_a_small_sphere_in_water_um2_per_um3": {"400 to 700 nm": 9.3, "700 to 1350 nm": 3.2}, "mean_interband_ε2_from_800_to_2500_nm": 51}, "structure": {"cell": {"a": 8.083, "b": 3.58, "c": 5.794, "beta": 134.4}, "sites": [["W", "2a", 0, 0, 0], ["Fe", "4i", 0.407, 0, 0.2114], ["Ni", "4i", 0.1986, 0, 0.5969]], "relaxed_in": "r²SCAN", "starting_structure": "a calculated one from the Alexandria database"}, "ground_state": {"method": "r²SCAN", "program": "dft", "energy_above_hull_meV_per_atom": 168, "magnetic_order": "ferromagnetic"}, "notes_on_the_results": {"notes": ["The free electrons' plasma energy is 3.19 eV (3.8 along b, 2.9 along a and 2.7 perpendicular to the ab plane). The plasmon is given for light polarised in the direction in which the crystal conducts best. That polarisation's ε₁ first rises through zero at 0.59 eV, but with an ε₂ of 63 that is too damped to count as a plasmon. The lowest zero that is sharp, or has little loss, is the plasmon at 14.95 eV.", "For light polarised in the direction in which the crystal conducts best, the ε₂ of the transitions between bands is already over 1 at 0.3 eV, the lowest energy that is looked at, so no onset is given. A clear window, in which it stays under 1 just above the plasmon, is looked for only where the plasmon lies under 5 eV.", "At 633 nm, by axis, ε is −0.95 + 30i at 22° from a, 0.84 + 27i along b and 6.7 + 32i at 67° from c. Depending on the polarisation, the reflectance runs from 58 to 61%, a contrast of 3 points.", "The absorption of a small sphere of it in water has no strong, clear peak between 0.5 and 5 eV, but rises to 51 μm² per μm³ by 5 eV. The sphere's plasmon needs ε₁ near −3.5 and a small ε₂.", "From 1.33 eV to 2.15 eV, ε₁ is negative for one polarisation and positive for another, and that is the widest of several such stretches. But to count as hyperbolic it has to be larger in size than ε₂ in both, and no such range is 0.05 eV wide. Within that stretch it comes nearest at 1.72 eV, where ε is −2.8 + 36i at 18° from c and 9.9 + 32i at 63° from a."]}, "run_times": {"this_property": ["r²SCAN single point with independent-particle optics (5 atoms, 1,440 k-points, 720-point k-mesh for the optics, 89 bands, k·p interpolation between the k-points, spin-polarised): 39 s on 16 vCPUs (AMD EPYC)."]}}